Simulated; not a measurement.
{"formula": "LaY2Co2", "space_group": "C2/c", "property": "plasma frequency and Fermi velocity", "method": {"name": "r²SCAN", "program": "The DFT code and BoltzTraP2 26.3.1", "known_error": "In our tests on 28 metals, its plasma frequencies missed the measured ones by 13% in the median and were mostly too high, most of all in the magnets Fe and FeSn, at 1.7 and 2.6 times the measured."}, "notes": ["BoltzTraP2 interpolated the bands from 3458 irreducible k-points. The sums over the Fermi surface are at 300 K, without spin–orbit coupling. The plasma frequency is Drude's, unscreened. All electrons are taken to have one mean free path λ, which isn't calculated. Correlations that make electrons heavier are left out.", "These are the figures of the magnetic order that is given, and can change much with that order.", "The remaining notes are on the crystal's structure and ground state.", "r²SCAN puts the magnetic metals Cr, Fe and Co too low in energy beside many of their compounds, so one that has been made can seem unstable, most of all where that element is among its competing phases.", "r²SCAN can give a metal moments that are too large, or that the real one lacks, and can choose the wrong order."], "values": {"plasma_frequency_eV": 2.32, "rms_fermi_velocity_1e5_m_per_s": 2.34, "resistivity_times_mean_free_path_1e-16_ohm_m2": 23.5, "lowest_plasma_frequency_eV": 1.72, "highest_plasma_frequency_eV": 2.95, "resistivity_times_mean_free_path_along_best_axis_1e-16_ohm_m2": 15.7, "resistivity_times_mean_free_path_along_worst_axis_1e-16_ohm_m2": 40.4}, "structure": {"cell": {"a": 11.236, "b": 5.883, "c": 7.33, "beta": 100.43}, "sites": [["La", "4e", 0, 0.0864, 0.25], ["Y", "8f", 0.1625, 0.3889, 0.6529], ["Co", "8f", 0.1706, 0.1461, 0.0184]], "relaxed_in": "r²SCAN", "starting_structure": "a calculated one from the Alexandria database"}, "ground_state": {"method": "r²SCAN", "program": "dft", "energy_above_hull_meV_per_atom": 113, "magnetic_order": "antiferromagnetic"}, "notes_on_the_results": {"notes": ["The plasma frequency is 2.95 eV at 3° from a, 2.11 along b and 1.72 at 3° from the normal to the ab plane, with a root mean square of 2.32. On their own k-mesh, these sums have 0.90 states per eV and atom at the Fermi level.", "The resistivity times λ is 15.7 × 10⁻¹⁶ Ω m² along a, 25.6 along b and 40.4 normal to the ab plane, with a harmonic mean of 23.5."]}, "run_times": {"this_property": ["r²SCAN single point with band energies, 14 runs (10 atoms, 480 k-points, spin-polarised): from 70 s (bands at 162 k-points) to 2.6 min (bands at 320 k-points) on 16 vCPUs, summing to 22 min.", "BoltzTraP2, band interpolation and Boltzmann transport, 3 runs (10 atoms, 14 bands): from 5 s (162 irreducible k-points) to 11 s (1,454 irreducible k-points) on 4 vCPUs (AMD EPYC), summing to 22 s.", "BoltzTraP2, band interpolation and Boltzmann transport (10 atoms, 14 bands, 3,458 irreducible k-points): 52 s on 32 vCPUs (AMD EPYC).", "Together these used 6.3 vCPU-hours."]}}